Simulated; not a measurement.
{"material": "amorphous SiO₂/largely crystalline HfO₂ with an oxide layer of 50% La and 50% Zr", "family": "dipole layers between amorphous silica and largely crystalline hafnia", "design": {"dopant": "Zr", "codopant": "La", "share": 50}, "added_cations_1e14_per_cm2": {"La": 3.63, "Zr": 3.63}, "method": "Learned potentials made this structure. NEP89 quenched the two films, and PET-MAD relaxed them, and then, with every mass set to 25 u, melted the middle of the stack at 5000 K, held it at 3200 K for 4.5 ps, cooled it to 1400 K in 9 ps and then to 100 K, and relaxed it. r²SCAN at 500 eV (PAW, Γ point, dipole correction) then relaxed it for up to 12 steps, towards 0.12 eV/Å. Atoms tagged 0 stayed where the potentials put them, and those tagged 2 moved as one body. The undoped stacks' and crystalline oxides' values were calculated beforehand in the DFT code, with the same PAW files. A threshold shift is the vacuum step of a blank, which is the same stack with a layer of HfO₂, less this stack's.", "check_against_measurements": "This method missed its check: for six elements, differences between mean shifts were 0.32 V off, where 0.25 was allowed and predicting no change gives 0.44. That supports a large change's direction, and not its size. The other quantities are unchecked. No measured shift was compared for Zr.", "limits": "There is no silicon channel, gate metal or fixed charge, and the layer was put at the interface by hand. The potentials have no explicit long-range electrostatics. PET-MAD's energies favour large dipoles more than r²SCAN's do, so it probably exaggerates differences between layers. The slab's free faces can set its gap. The melt's height is fixed by an assumed volume for each oxide, which the added thickness mostly repeats.", "note": "This is one small glass. Its step scatters from glass to glass by 0.6 to 1.2 V, depending on the layer, so only the mean of many is a prediction. A state's shares are as the DFT code divides it among the atoms, and another division would give other shares.", "zero_of_the_shifts": "The blank only adds HfO₂ to HfO₂, which should shift nothing, yet its vacuum step lies 0.26 ± 0.05 V from that of the stack with no layer, for an unknown cause. So the zero of these shifts is unsure by about that much, and those from the blank were mostly more negative than the measured ones.", "threshold_shift_of_all_cells_V": {"mean": -0.437, "standard_error": 0.067, "cells": 128, "mean_from_the_stack_with_no_layer": -0.173}, "r2SCAN": {"vacuum_step_hafnia_less_silica_eV": -1.558, "slab_gap_eV": 3.896, "highest_filled_state_shares": {"O": 0.95, "Si": 0.0, "Hf": 0.05, "La": 0.0, "Zr": 0.0}, "lowest_empty_state_shares": {"O": 0.39, "Si": 0.0, "Hf": 0.61, "La": 0.0, "Zr": 0.0}, "threshold_shift_V": 0.542, "largest_force_left_eV_per_angstrom": 0.078, "dopants": {"La": {"effective_coordination_number": 4.8, "oxygen_bond_angstrom": 2.386, "share_of_its_oxygens_on_Si": 0.44, "share_of_its_oxygens_on_Hf": 0.44}, "Zr": {"effective_coordination_number": 4.81, "oxygen_bond_angstrom": 2.051, "share_of_its_oxygens_on_Si": 0.44, "share_of_its_oxygens_on_Hf": 0.39}}, "Si_O_Si_bridges": 39, "oxygens_on_one_Si": 18, "O_O_bonds": 0}, "structure_from_the_learned_potentials": {"cell_angstrom": [10.5, 10.5, 30.0], "elements": "O Si O O O Si Si Si Si O O Si O O O O Si O O O O O O Si O Si O O O O O Si O O O O Si O O Si O O Si O Si Si O O O Si Si Si Si O Si Si O Si O O O Si Si O O O O O O O O O O Hf O O O Hf Hf Hf O O O Hf O O O O Hf Hf Hf Hf O Hf Hf O O O O O Hf Hf O O O Hf Hf Hf O O O O O O O Hf O O O O O O O Hf O O Hf Hf Hf O O Hf O O O O Hf O O O O O O Hf O La O Zr O O Zr O O O Zr O O La O O O Zr O O La La", "tags": "1001110111111100000110001101011101111010101110000101000111010000011100012222111221212111111121221122212122212222111211122112121221112211221122121111111111111111111111", "positions_angstrom": [[6.422, 1.433, 17.639], [4.524, 10.298, 6.114], [1.972, 4.996, 6.66], [3.736, 0.286, 10.062], [1.812, 5.449, 10.93], [4.015, 3.409, 12.532], [3.104, 3.962, 7.23], [10.309, 5.598, 17.805], [7.349, 0.17, 17.163], [0.998, 9.063, 10.283], [9.954, 4.574, 11.848], [0.981, 9.872, 11.725], [4.484, 1.853, 12.197], [7.42, 4.317, 11.043], [4.598, 0.019, 7.752], [3.506, 0.895, 5.451], [0.924, 6.164, 7.126], [7.426, 4.479, 6.507], [9.435, 8.549, 8.824], [2.629, 3.225, 13.302], [4.075, 9.877, 12.578], [1.912, 10.171, 7.056], [0.801, 6.593, 8.695], [9.848, 1.529, 6.458], [1.958, 0.694, 11.744], [1.901, 6.399, 14.367], [3.828, 8.836, 5.89], [10.013, 10.416, 12.189], [4.62, 3.964, 6.563], [5.129, 4.194, 13.44], [4.114, 6.518, 10.148], [0.132, 7.802, 9.639], [3.237, 8.404, 8.409], [5.23, 1.172, 20.27], [0.612, 6.194, 13.341], [1.412, 8.933, 12.948], [3.595, 0.573, 11.642], [7.57, 10.186, 7.708], [3.198, 6.714, 13.432], [2.565, 8.672, 6.934], [8.158, 3.466, 13.308], [9.697, 3.078, 6.865], [8.67, 3.607, 11.793], [5.775, 7.072, 12.044], [5.529, 7.255, 10.446], [2.15, 1.126, 6.334], [9.974, 0.565, 7.772], [9.91, 5.659, 6.742], [6.497, 2.114, 7.094], [3.244, 5.182, 10.184], [7.138, 0.727, 6.524], [8.716, 0.704, 11.544], [8.919, 4.444, 7.213], [8.658, 4.427, 8.832], [4.135, 9.626, 9.037], [7.257, 4.936, 9.569], [5.319, 8.752, 9.821], [0.468, 5.807, 11.743], [6.092, 4.233, 8.71], [4.337, 8.585, 17.502], [2.488, 2.455, 7.23], [8.942, 10.105, 8.59], [6.124, 3.7, 7.166], [1.508, 7.546, 6.452], [8.492, 1.073, 5.679], [6.803, 6.496, 9.699], [8.506, 0.065, 10.073], [10.164, 6.985, 10.964], [3.309, 4.565, 8.696], [6.03, 0.002, 5.578], [0.724, 1.404, 5.601], [3.97, 4.091, 11.098], [3.589, 2.594, 22.731], [5.339, 3.711, 23.012], [0.092, 5.121, 22.53], [5.332, 5.082, 24.481], [3.093, 9.128, 19.96], [7.013, 0.29, 20.536], [8.38, 7.921, 19.137], [7.092, 1.128, 24.122], [7.089, 10.371, 22.54], [8.824, 3.854, 20.992], [1.838, 10.332, 24.494], [5.191, 6.306, 13.77], [7.086, 7.845, 22.723], [6.568, 7.527, 18.344], [8.479, 1.004, 16.342], [1.204, 0.984, 20.322], [3.305, 0.535, 20.322], [3.624, 5.044, 20.353], [0.214, 6.46, 20.78], [3.091, 5.183, 17.07], [3.577, 5.122, 22.531], [6.999, 4.922, 20.416], [8.842, 3.71, 23.015], [8.835, 5.085, 24.482], [4.467, 1.958, 15.588], [5.734, 9.11, 20.784], [8.844, 10.332, 24.492], [5.339, 10.333, 24.495], [5.336, 8.963, 23.022], [4.786, 7.929, 19.427], [3.586, 10.37, 22.538], [2.08, 6.441, 20.872], [0.091, 2.595, 22.733], [3.582, 6.373, 24.116], [1.839, 3.712, 23.019], [10.496, 2.935, 20.269], [0.09, 10.372, 22.534], [0.085, 7.846, 22.726], [5.343, 2.275, 24.542], [1.831, 7.525, 24.546], [1.279, 6.15, 17.476], [5.357, 6.275, 20.436], [3.273, 0.859, 18.369], [3.59, 1.126, 24.122], [7.443, 3.563, 15.759], [8.644, 9.243, 20.796], [7.887, 10.045, 18.61], [1.842, 2.275, 24.549], [5.337, 7.522, 24.544], [1.792, 7.758, 15.311], [8.816, 1.288, 20.494], [7.084, 6.375, 24.111], [3.446, 6.446, 18.742], [7.082, 5.121, 22.526], [5.788, 7.748, 16.366], [8.837, 8.963, 23.018], [0.091, 1.124, 24.122], [4.104, 4.017, 18.571], [4.873, 8.258, 14.654], [10.118, 10.468, 19.602], [7.093, 2.596, 22.728], [8.832, 7.525, 24.543], [8.44, 6.492, 20.448], [0.104, 8.207, 19.694], [1.835, 8.963, 23.019], [3.584, 7.846, 22.732], [6.856, 9.499, 16.212], [10.495, 4.986, 19.331], [1.836, 5.083, 24.492], [8.84, 2.276, 24.549], [1.875, 3.686, 20.86], [0.085, 6.377, 24.116], [2.3, 0.173, 15.098], [6.497, 2.007, 14.247], [10.033, 2.239, 18.503], [8.366, 2.954, 17.415], [6.906, 6.542, 14.904], [9.731, 4.466, 16.812], [4.412, 2.213, 17.604], [9.291, 6.863, 17.679], [7.587, 0.689, 12.668], [2.612, 3.188, 16.851], [2.306, 2.343, 15.067], [4.579, 6.006, 16.043], [9.151, 2.227, 11.156], [1.914, 8.481, 17.827], [5.318, 3.868, 20.968], [2.041, 5.069, 15.241], [0.147, 10.006, 17.689], [3.094, 9.075, 14.115], [7.346, 4.021, 18.696], [0.355, 2.035, 15.036], [10.354, 10.494, 15.189], [8.731, 5.147, 14.751]]}, "structure_after_r2SCAN": {"cell_angstrom": [10.5, 10.5, 30.0], "elements": "O Si O O O Si Si Si Si O O Si O O O O Si O O O O O O Si O Si O O O O O Si O O O O Si O O Si O O Si O Si Si O O O Si Si Si Si O Si Si O Si O O O Si Si O O O O O O O O O O Hf O O O Hf Hf Hf O O O Hf O O O O Hf Hf Hf Hf O Hf Hf O O O O O Hf Hf O O O Hf Hf Hf O O O O O O O Hf O O O O O O O Hf O O Hf Hf Hf O O Hf O O O O Hf O O O O O O Hf O La O Zr O O Zr O O O Zr O O La O O O Zr O O La La", "tags": "1001110111111100000110001101011101111010101110000101000111010000011100012222111221212111111121221122212122212222111211122112121221112211221122121111111111111111111111", "positions_angstrom": [[6.566, 0.89, 17.641], [4.524, 10.298, 6.114], [1.972, 4.996, 6.66], [3.694, 0.249, 10.071], [1.848, 5.449, 10.921], [4.025, 3.239, 12.503], [3.104, 3.962, 7.23], [10.516, 5.054, 17.836], [7.535, -0.346, 17.191], [1.031, 9.012, 10.304], [9.994, 4.509, 11.699], [0.993, 9.752, 11.78], [4.534, 1.694, 12.174], [7.421, 4.229, 11.024], [4.598, 0.019, 7.752], [3.506, 0.895, 5.451], [0.924, 6.164, 7.126], [7.426, 4.479, 6.507], [9.435, 8.549, 8.824], [2.687, 2.99, 13.33], [4.113, 9.677, 12.54], [1.912, 10.171, 7.056], [0.801, 6.593, 8.695], [9.848, 1.529, 6.458], [1.996, 0.551, 11.856], [1.983, 6.113, 14.377], [3.828, 8.836, 5.89], [10.021, 10.302, 12.189], [4.62, 3.964, 6.563], [5.178, 4.006, 13.371], [4.171, 6.441, 10.183], [0.126, 7.785, 9.649], [3.237, 8.404, 8.409], [5.444, 0.55, 20.396], [0.674, 5.985, 13.353], [1.399, 8.783, 12.996], [3.618, 0.423, 11.669], [7.57, 10.186, 7.708], [3.275, 6.47, 13.435], [2.565, 8.672, 6.934], [8.225, 3.447, 13.288], [9.697, 3.078, 6.865], [8.707, 3.562, 11.762], [5.828, 7.013, 12.044], [5.562, 7.23, 10.449], [2.15, 1.126, 6.334], [9.974, 0.565, 7.772], [9.91, 5.659, 6.742], [6.497, 2.114, 7.094], [3.27, 5.125, 10.199], [7.138, 0.727, 6.524], [8.752, 0.627, 11.548], [8.919, 4.444, 7.213], [8.658, 4.427, 8.832], [4.135, 9.626, 9.037], [7.265, 4.912, 9.575], [5.31, 8.726, 9.827], [0.491, 5.752, 11.724], [6.092, 4.233, 8.71], [4.524, 8.131, 17.578], [2.488, 2.455, 7.23], [8.942, 10.105, 8.59], [6.124, 3.7, 7.166], [1.508, 7.546, 6.452], [8.492, 1.073, 5.679], [6.844, 6.479, 9.712], [8.506, 0.046, 10.065], [10.186, 6.966, 10.991], [3.309, 4.565, 8.696], [6.03, 0.002, 5.578], [0.724, 1.404, 5.601], [3.914, 3.958, 11.088], [3.795, 1.963, 22.742], [5.545, 3.079, 23.023], [0.298, 4.49, 22.541], [5.538, 4.45, 24.492], [3.302, 8.604, 19.99], [7.224, -0.3, 20.569], [8.538, 7.336, 19.144], [7.298, 0.496, 24.132], [7.295, 9.74, 22.55], [9.024, 3.259, 21.003], [2.044, 9.7, 24.504], [5.315, 6.088, 13.707], [7.292, 7.214, 22.733], [6.736, 6.963, 18.322], [8.692, 0.494, 16.416], [1.392, 0.392, 20.348], [3.504, 0.006, 20.361], [3.826, 4.462, 20.354], [0.412, 5.878, 20.809], [3.265, 4.733, 17.052], [3.783, 4.49, 22.541], [7.202, 4.315, 20.421], [9.048, 3.078, 23.026], [9.041, 4.453, 24.493], [4.625, 1.581, 15.539], [5.974, 8.481, 20.802], [9.05, 9.701, 24.502], [5.545, 9.701, 24.506], [5.542, 8.331, 23.033], [4.982, 7.363, 19.453], [3.792, 9.739, 22.549], [2.273, 5.842, 20.921], [0.297, 1.963, 22.743], [3.788, 5.741, 24.126], [2.045, 3.081, 23.029], [10.697, 2.33, 20.284], [0.296, 9.741, 22.545], [0.291, 7.215, 22.736], [5.549, 1.643, 24.552], [2.037, 6.894, 24.556], [1.457, 5.675, 17.509], [5.554, 5.675, 20.43], [3.491, 0.414, 18.424], [3.796, 0.494, 24.132], [7.659, 3.143, 15.791], [8.836, 8.63, 20.816], [8.059, 9.495, 18.637], [2.048, 1.643, 24.56], [5.543, 6.891, 24.554], [1.848, 7.48, 15.311], [9.05, 0.683, 20.557], [7.29, 5.744, 24.122], [3.624, 5.921, 18.762], [7.288, 4.489, 22.537], [5.921, 7.318, 16.392], [9.043, 8.331, 23.029], [0.297, 0.492, 24.133], [4.305, 3.512, 18.535], [4.961, 7.944, 14.701], [10.312, 9.849, 19.667], [7.299, 1.964, 22.739], [9.038, 6.893, 24.553], [8.616, 5.898, 20.431], [0.296, 7.616, 19.71], [2.041, 8.331, 23.03], [3.79, 7.214, 22.742], [7.093, 8.967, 16.237], [10.703, 4.426, 19.346], [2.042, 4.451, 24.503], [9.046, 1.644, 24.559], [2.102, 3.067, 20.868], [0.291, 5.745, 24.126], [2.502, -0.213, 15.145], [6.55, 1.886, 14.143], [10.217, 1.691, 18.528], [8.602, 2.422, 17.4], [7.006, 6.206, 14.858], [9.986, 3.909, 16.832], [4.592, 1.739, 17.557], [9.441, 6.273, 17.669], [7.575, 0.567, 12.61], [2.757, 2.758, 16.808], [2.434, 1.941, 15.029], [4.703, 5.613, 16.017], [9.196, 2.152, 11.198], [2.115, 7.982, 17.854], [5.511, 3.268, 20.971], [2.142, 4.786, 15.24], [0.333, 9.458, 17.731], [3.215, 8.752, 14.061], [7.543, 3.449, 18.689], [0.515, 1.576, 15.046], [10.581, 9.988, 15.26], [8.887, 4.869, 14.921]]}, "run_times": ["melt and quench of 2 cells with the learned potential PET-MAD, 64 runs (166 atoms): 2,901 to 5,282 s each on 4 vCPUs (AMD EPYC, Intel Xeon).", "r²SCAN relaxation, 128 runs (166 atoms): 140 to 1,942 s each on 16 vCPUs (AMD EPYC, Intel Xeon).", "HSE06 single point, 4 runs (166 atoms): 425 to 568 s each on 16 vCPUs (AMD EPYC)."]}